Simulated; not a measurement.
{"formula": "Ca2Zn6Sn", "space_group": "P-3m1", "property": "relaxed structure and formation energy", "method": {"name": "r²SCAN", "program": "dft", "known_error": "On alloys and other crystals with few anions or none in our tests, it missed measured formation enthalpies by 0.05 eV per atom and volumes by 1.5% on average. Its competing phases and elements may have used any of our builds. Put on one zero, their energies agreed within 0.13 meV per atom in nine of ten, but about one magnetic run in fifty ended in another state."}, "notes": ["A learned potential took the relaxation's first steps, and DFT finished it. No distortion of lower symmetry was looked for, except any that an order of spins or orbitals brings, so the crystal may be unstable against one.", "The values with spin–orbit coupling rest on a further run, with no atom moved. All the others leave it out.", "The hull is built from a list of measured and predicted phases of these elements, in the same method. Most of those were relaxed by a learned potential and then loosely by DFT, which in a few left the potential's cell as it was.", "The states at the Fermi level are averaged over about 0.1 eV.", "The formation energy is relative to fcc Ca, hcp Zn and grey Sn.", "Our list of phases has no other structure of this formula, so none was compared.", "r²SCAN puts grey tin, the reference for Sn, about 0.1 eV per atom too far below white tin, the metal (against the real difference in Mehl et al., arXiv:2010.07168). So a metal's formation energy can be about 0.1 eV too high for each Sn atom, as our fit to measured intermetallics also finds, with a wide scatter. That changes its energy above the hull only where elemental Sn is a competing phase."], "structure": {"cell": {"a": 5.75, "c": 6.096}, "sites": [["Ca", "2d", "1/3", "2/3", 0.1463], ["Zn", "6i", 0.1826, 0.8174, 0.6444], ["Sn", "1a", 0, 0, 0]], "relaxed_in": "r²SCAN", "before_relaxation": {"source": "a calculated one from the Alexandria database", "space_group": "P-3m1", "cell": {"a": 5.863, "c": 6.097}, "sites": [["Ca", "2d", "1/3", "2/3", 0.1429], ["Zn", "6i", 0.1832, 0.8168, 0.6462], ["Sn", "1a", 0, 0, 0]]}}, "values": {"formation_energy_eV_per_atom": -0.286, "energy_above_hull_meV_per_atom": 86, "cohesive_energy_eV_per_atom": 2.09, "band_gap_eV": 0.0, "states_at_fermi_level_per_eV_per_atom": 0.32, "unenhanced_sommerfeld_coefficient_mJ_per_K2_per_mol_of_atoms": 0.76, "density_g_per_cm3": 5.62, "volume_Å3_per_atom": 19.39, "magnetic_order": "none", "formation_energy_with_spin_orbit_eV_per_atom": -0.286, "band_gap_with_spin_orbit_eV": 0.0, "states_at_fermi_level_with_spin_orbit_per_eV_per_atom": 0.32, "dimensions_of_bonding": 3, "is_polar": false, "nearest_neighbours_Å": {"Zn–Zn": 2.53, "Zn–Sn": 2.83, "Ca–Zn": 3.15}, "neighbours": {"Ca": "12 Zn (6 at 3.15, 3 at 3.39 and 3 at 3.41 Å), 3 Sn at 3.44 Å and 3 Ca at 3.77 Å", "Zn": "6 Zn (2 at 2.53, 2 at 2.60 and 2 at 3.15 Å), 1 Sn at 2.83 Å and 4 Ca (2 at 3.15, 1 at 3.39 and 1 at 3.41 Å)", "Sn": "6 Zn at 2.83 Å and 6 Ca at 3.44 Å [icosahedron]"}, "lowest_mixture_of_other_formulas": [{"formula": "CaZn5", "space_group": "P6/mmm", "share_of_atoms": 0.667, "formation_energy_eV_per_atom": -0.263, "structure_is_from": "the Materials Project"}, {"formula": "CaZnSn", "space_group": "P6_3mc", "share_of_atoms": 0.333, "formation_energy_eV_per_atom": -0.59, "structure_is_from": "the Materials Project"}], "energy_above_that_mixture_meV_per_atom": 86}, "notes_on_the_results": {"notes": ["No lower state came from starting with parallel spins."]}, "run_times": {"relaxation_and_ground_state": ["The learned potential PET-MAD, first guess at the structure, which DFT may not use (9 atoms): 15 s on 4 vCPUs (AMD EPYC).", "r²SCAN single point, 5 runs (9 atoms): from 8 s (180 k-points, light settings) to 16 s (600 k-points) on 4 vCPUs (AMD EPYC), summing to 60 s.", "r²SCAN relaxation (9 atoms, 288 k-points, 5 steps): 9 s on 16 vCPUs (AMD EPYC).", "r²SCAN single point with band energies (9 atoms, 336 k-points, bands at 189 k-points): 9 s on 16 vCPUs (AMD EPYC).", "r²SCAN single point with density of states (9 atoms, 5×5×5 k-mesh, 10×10×10 k-mesh for the density of states): 14 s on 4 vCPUs (AMD EPYC).", "r²SCAN+SOC single point with density of states (9 atoms, 5×5×5 k-mesh, 10×10×10 k-mesh for the density of states): 20 s on 16 vCPUs (AMD EPYC).", "Together these used 16 vCPU-minutes."]}}